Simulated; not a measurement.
{"formula": "YScPtAu", "space_group": "F-43m", "property": "relaxed structure and formation energy", "method": {"name": "r²SCAN", "program": "dft", "known_error": "On alloys and other crystals with few anions or none in our tests, it missed measured formation enthalpies by 0.05 eV per atom and volumes by 1.5% on average. Its competing phases and elements may have used any of our builds. Put on one zero, their energies agreed within 0.13 meV per atom in nine of ten, but about one magnetic run in fifty ended in another state."}, "notes": ["A learned potential took the relaxation's first steps, and DFT finished it. No distortion of lower symmetry was looked for, except any that an order of spins or orbitals brings, so the crystal may be unstable against one.", "The values with spin–orbit coupling rest on a further run, with no atom moved. All the others leave it out.", "The hull is built from a list of measured and predicted phases of these elements, in the same method. Most of those were relaxed by a learned potential and then loosely by DFT, which in a few left the potential's cell as it was.", "In our tests the cohesive energies of 22 transition metals missed by 0.4 eV per atom on average, and a compound carries its elements' errors in proportion.", "The states at the Fermi level are averaged over about 0.1 eV.", "Our list of phases has no other structure of this formula, so none was compared."], "values": {"formation_energy_eV_per_atom": -1.047, "energy_above_hull_meV_per_atom": 92, "cohesive_energy_eV_per_atom": 5.36, "band_gap_eV": 0.0, "states_at_fermi_level_per_eV_per_atom": 0.65, "unenhanced_sommerfeld_coefficient_mJ_per_K2_per_mol_of_atoms": 1.53, "density_g_per_cm3": 10.73, "volume_Å3_per_atom": 20.34, "magnetic_order": "none", "formation_energy_with_spin_orbit_eV_per_atom": -1.048, "band_gap_with_spin_orbit_eV": 0.0, "states_at_fermi_level_with_spin_orbit_per_eV_per_atom": 0.54, "dimensions_of_bonding": 3, "is_polar": false, "nearest_neighbours_Å": {"Sc–Pt": 2.98, "Y–Au": 2.98, "Y–Pt": 2.98}, "neighbours": {"Y": "4 Pt at 2.98 Å, 4 Au at 2.98 Å and 6 Sc at 3.44 Å", "Sc": "4 Pt at 2.98 Å, 4 Au at 2.98 Å and 6 Y at 3.44 Å", "Pt": "4 Y at 2.98 Å, 4 Sc at 2.98 Å and 6 Au at 3.44 Å", "Au": "4 Y at 2.98 Å, 4 Sc at 2.98 Å and 6 Pt at 3.44 Å"}, "lowest_mixture_of_other_formulas": [{"formula": "YAu", "space_group": "Cmcm", "share_of_atoms": 0.5, "formation_energy_eV_per_atom": -0.957, "structure_is_from": "the Materials Project"}, {"formula": "ScPt", "space_group": "Cmcm", "share_of_atoms": 0.5, "formation_energy_eV_per_atom": -1.32, "structure_is_from": "OQMD"}], "energy_above_that_mixture_meV_per_atom": 92}, "structure": {"cell": {"a": 6.879}, "sites": [["Y", "4a", 0, 0, 0], ["Sc", "4b", 0.5, 0.5, 0.5], ["Pt", "4c", 0.25, 0.25, 0.25], ["Au", "4d", 0.75, 0.75, 0.75]], "relaxed_in": "r²SCAN", "before_relaxation": {"source": "a calculated one from the Alexandria database", "space_group": "F-43m", "cell": {"a": 6.92}, "sites": [["Y", "4a", 0, 0, 0], ["Sc", "4b", 0.5, 0.5, 0.5], ["Pt", "4c", 0.25, 0.25, 0.25], ["Au", "4d", 0.75, 0.75, 0.75]]}}, "notes_on_the_results": {"notes": ["The formation energy is relative to hcp Y (ferromagnetic in r²SCAN, unlike the real metal; the moments lower that metal by about 40 meV per Y atom), hcp Sc (ferromagnetic in r²SCAN, unlike the real metal; the moments lower that metal by about 40 meV per Sc atom), fcc Pt and fcc Au.", "The ScPt in the mixture lies 15 meV per atom below a measured form, which is in space group Pm-3m (COD 1523662).", "No lower state came from starting with parallel or opposed spins."]}, "run_times": {"relaxation_and_ground_state": ["The learned potential PET-MAD, first guess at the structure, which DFT may not use (4 atoms): 14 s on 4 vCPUs (AMD EPYC).", "r²SCAN single point, 9 runs: from 6 s (4 atoms, 7×7×7 k-mesh, light settings) to 27 s (8 atoms, 256 k-points, spin-polarised, light settings) on 4 vCPUs (Intel Xeon), summing to 1.7 min.", "r²SCAN relaxation, 2 runs (4 atoms, 4 steps): 9 s (8×8×8 k-mesh) and 48 s (14×14×14 k-mesh) on 4 vCPUs (Intel Xeon).", "r²SCAN single point with band energies (4 atoms, 8×8×8 k-mesh, bands at 108 k-points): 27 s on 4 vCPUs (Intel Xeon).", "r²SCAN single point with density of states (4 atoms, 12×12×12 k-mesh): 27 s on 4 vCPUs (Intel Xeon).", "r²SCAN+SOC single point with density of states (4 atoms, 12×12×12 k-mesh): 14 s on 16 vCPUs (Intel Xeon).", "Together these used 19 vCPU-minutes."]}}